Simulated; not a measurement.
{"material": "WC on AlGaN₂(0001)", "family": "contacts to nitride semiconductors", "design": {"semiconductor": "AlGaN2", "face": "(0001)", "contact": "WC"}, "name": "WC on AlGaN₂(0001)", "semiconductor": "AlGaN2", "semiconductor_face": "(0001)", "contact": "WC", "contact_structure": "WC type", "contact_space_group": "P-6m2", "spin": "none, so any magnetic order is left out", "terminating_element": null, "segregated_element": null, "method": "Periodic cells of alternating semiconductor and contact, each with two interfaces and its own orientation of the contact, which takes the strain. The learned potential PET-MAD chose each cell's endings and arrangement. Our DFT code then relaxed all but the semiconductor's middle in r²SCAN (PAW, 480 eV). A barrier joins r²SCAN's Fermi level to the bulk's HSE06 band edges through the electrostatic potential in that middle, with spin–orbit coupling in the valence edge. It is the named face's, and the interface energy is the mean of that face's and the opposite one's. The interface energy is against the bulk semiconductor and the strained contact, whose strain energy is the learned potential's, at the chemical potentials given, which are in the middle of any range that is left free, and against the pure element for any added atoms. That with no reservoir has each cell at the potentials that favour it least, of those that the two crystals allow with the difference between the two mixed elements held as given. A relaxation has settled once its forces are under 0.12 eV/Å and the next step promises under 0.03 eV, or once they are under 0.35 eV/Å and two steps have gained under 0.03 eV.", "check_against_measurements": {"summary": "This method failed its comparison with measurements on such contacts. Against published electron barriers of 13 contacts on GaN and AlN, it was 1.16 eV off (root mean square), though studies of n-type and p-type layers differ by more than that among themselves. Within one study, the difference between two contacts was 1.00 eV off, which is worse than the 0.42 eV of predicting none. AlGaN₂, BN, most compounds and interface energies are unchecked. That comparison came before the search was made to favour stoichiometric faces, and a rerun of most of its cases was still worse than predicting none. The calculated gaps of GaN and AlN are 3.15 and 5.61 eV, against a measured 3.43 (Liu et al., MRS Proceedings) and 6.02 (Physical Review B 82, 075208, 2010). So these values are this method's, and aren't known to be a real contact's.", "properties": {}}, "notes": ["across this face the ordered alloy is a stack of pure planes, and each face is tried with only three of its four endings, so which parent compound's layer the contact meets, and a surplus of up to a plane, needn't be a preference", "on this polar face the barrier is rough, as the potential's slope in the semiconductor's middle is followed in a straight line to the face", "every interface is clean and at 0 K; the search lets the outer 3 to 4 Å of each crystal mix, which for a reactive metal can take up most or all of the contact, as that may be only 11 Å thick", "the search is short and can miss the lowest arrangement, and the barriers have no image lowering or band bending", "the k-mesh is shifted to leave out the zone's centre, so states at a band's very edge aren't sampled; a negative barrier means that the Fermi level lies in the band, and its size is rough", "VASP supplied the band edges' small steps from the k-mesh to the true extrema, and the spin–orbit shift", "the two mixed elements' chemical potentials differ as the energies of formation of AlN and GaN do, or as nearly as the contact allows", "in choosing the cells, any more or less N than a stoichiometric face has was priced at whichever end of the semiconductor's range of chemical potentials favours it least", "AlGaN₂ is an ordered crystal, which stands for the alloy with equal parts", "the search could add or remove outer atoms, so the element that meets the contact needn't be the one that usually ends this face"], "caution": "Some of these results are doubtful; see the notes after them.", "electron_barrier_eV": 1.97, "hole_barrier_eV": 2.21, "hse06_band_gap_eV": 4.18, "interface_energy_J_per_m2": 3.02, "interface_energy_with_no_reservoir_J_per_m2": 3.52, "values_are": "means over the cells", "cells_without_a_result": 0, "barrier_standard_error_eV": 0.18, "barrier_standard_error_is": "from these cells' scatter", "chemical_potentials_against_the_elements_eV": {"Al": -2.6, "Ga": -0.65, "N": -0.65, "W": -0.23, "C": -0.23}, "cells": [{"contact_face": "(10-11)", "contact_strains_percent": [3.0, -5.9], "area_angstrom2": 42.8, "formula": "C26Al20Ga25N47W28", "electron_barrier_eV": 1.82, "hole_barrier_eV": 2.37, "interface_energy_J_per_m2": 3.11, "rough_electron_barrier_at_the_opposite_face_eV": 1.31, "k_mesh": [6, 4, 1], "largest_force_eV_per_angstrom": 0.099, "relaxation_settled": true, "thickest_mixed_layer_angstrom": 0.6, "contact_atoms": 54, "contact_atoms_over_3.6_angstrom_from_the_semiconductors": 29, "structure_from_the_learned_potential": {"lattice_angstrom": [[0.0, 5.448, 0.0], [-7.864, -2.724, 0.0], [-2.132, -2.416, 36.838]], "species": ["C", "C", "C", "C", "W", "W", "W", "W", "N", "C", "C", "C", "W", "W", "W", "W", "N", "N", "N", "N", "N", "Ga", "Ga", "Ga", "Ga", "Ga", "N", "N", "N", "N", "N", "Al", "Al", "Al", "Al", "Al", "N", "N", "N", "N", "N", "Ga", "Ga", "Ga", "Ga", "Ga", "N", "N", "N", "N", "N", "Al", "Al", "Al", "Al", "Al", "N", "N", "N", "N", "N", "Ga", "Ga", "Ga", "Ga", "Ga", "N", "N", "N", "N", "N", "Al", "Al", "Al", "Al", "Al", "N", "N", "N", "N", "N", "Ga", "Ga", "Ga", "Ga", "Ga", "Al", "N", "N", "N", "N", "N", "Al", "Al", "Al", "Al", "N", "N", "N", "Ga", "N", "Ga", "Ga", "Ga", "Ga", "N", "C", "C", "C", "N", "W", "W", "W", "W", "C", "C", "C", "C", "W", "W", "W", "W", "C", "C", "C", "C", "W", "W", "W", "W", "C", "C", "C", "C", "W", "W", "W", "W", "C", "C", "C", "C", "W", "W", "W", "W"], "cartesian_positions_angstrom": [[-4.559, 2.539, -14.812], [-6.514, -0.866, -14.775], [-2.579, 0.487, -14.766], [-0.622, 3.888, -14.699], [-4.267, -0.848, -14.436], [-6.235, 1.198, -14.428], [-0.338, 0.516, -14.41], [-2.301, 2.544, -14.404], [-6.863, 2.524, -12.958], [-4.881, 0.507, -12.907], [-0.954, 1.825, -12.876], [-2.927, 3.858, -12.866], [-4.569, 2.581, -12.537], [-6.494, -0.836, -12.525], [-2.656, 0.469, -12.496], [-0.665, 3.91, -12.396], [-6.335, -0.115, -10.594], [-0.073, 5.324, -10.544], [-4.733, 2.705, -10.529], [-3.107, 0.088, -10.52], [-1.5, 2.882, -10.51], [-4.692, -0.879, -9.902], [-6.345, 1.753, -9.9], [-3.078, 1.918, -9.88], [-0.068, 1.742, -9.878], [-1.606, 4.588, -9.699], [-4.709, -0.9, -7.944], [-6.289, 1.796, -7.938], [-3.13, 1.835, -7.924], [-0.004, 1.793, -7.918], [-1.587, 4.552, -7.798], [-4.718, 2.726, -7.348], [-6.293, -0.012, -7.338], [-7.849, 2.718, -7.296], [-1.565, 2.717, -7.291], [-3.162, 0.022, -7.295], [-6.293, -0.002, -5.449], [-3.159, 0.009, -5.419], [-4.72, 2.727, -5.456], [0.009, -0.0, -5.419], [-1.571, 2.718, -5.416], [-7.859, -0.908, -4.749], [-4.725, -0.91, -4.756], [-6.284, 1.812, -4.757], [-1.575, 4.544, -4.756], [-3.152, 1.823, -4.75], [-7.864, -0.908, -2.798], [-4.718, -0.908, -2.798], [-6.291, 1.816, -2.798], [-1.573, 4.54, -2.798], [-3.145, 1.816, -2.798], [-6.291, 0.0, -2.226], [-3.145, 0.0, -2.226], [-4.718, 2.724, -2.226], [0.0, 0.0, -2.226], [-1.573, 2.724, -2.226], [-6.291, 0.0, -0.334], [-3.145, 0.0, -0.334], [-4.718, 2.724, -0.334], [0.0, 0.0, -0.334], [-1.573, 2.724, -0.334], [-7.864, -0.908, 0.334], [-4.718, -0.908, 0.334], [-6.291, 1.816, 0.334], [-1.573, 4.54, 0.334], [-3.145, 1.816, 0.334], [-7.864, -0.908, 2.3], [-4.718, -0.908, 2.3], [-6.291, 1.816, 2.3], [-1.573, 4.54, 2.3], [-3.145, 1.816, 2.3], [-6.291, 0.0, 2.872], [-3.145, 0.0, 2.872], [-4.718, 2.724, 2.872], [0.0, 0.0, 2.872], [-1.573, 2.724, 2.872], [-6.284, -0.0, 4.772], [-3.144, 0.005, 4.77], [-4.712, 2.727, 4.772], [-0.007, -0.002, 4.769], [-1.581, 2.726, 4.774], [-7.866, -0.904, 5.411], [-4.708, -0.908, 5.429], [-6.288, 1.823, 5.411], [-1.58, 4.541, 5.43], [-3.148, 1.812, 5.439], [-3.144, -0.0, 8.015], [-6.285, 1.83, 7.37], [-7.866, -0.9, 7.374], [-4.698, -0.907, 7.408], [-3.152, 1.804, 7.428], [-1.586, 4.539, 7.412], [-7.862, -2.718, 7.917], [-6.282, 0.011, 7.91], [-1.573, 2.715, 7.955], [-4.724, 2.728, 7.973], [-6.279, 0.029, 9.777], [-7.878, -2.718, 9.806], [-4.745, 2.744, 9.888], [-1.511, 4.524, 10.533], [-1.575, 2.703, 9.869], [-6.345, 1.799, 10.493], [-7.805, -0.904, 10.471], [-4.796, -0.89, 10.581], [-3.16, 1.892, 10.63], [-3.143, 0.014, 9.997], [-6.998, 1.593, 12.59], [-3.062, 2.888, 12.617], [-5.018, -0.498, 12.609], [-1.116, 0.898, 12.724], [-2.848, -0.471, 12.865], [-0.905, 2.933, 12.864], [-6.842, -1.81, 12.918], [-4.835, 1.579, 12.932], [-1.487, 4.262, 14.45], [-3.448, 0.858, 14.475], [-7.389, -0.495, 14.478], [-5.418, 2.902, 14.481], [-3.153, 2.919, 14.762], [-5.116, -0.492, 14.76], [-7.093, 1.553, 14.766], [-1.196, 0.876, 14.79], [-1.793, 2.207, 16.373], [-3.755, -1.198, 16.369], [-5.721, 0.842, 16.365], [-7.69, -2.564, 16.365], [-1.517, 4.268, 16.682], [-3.482, 0.862, 16.684], [-5.446, 2.905, 16.683], [-7.412, -0.498, 16.684], [-0.148, 3.553, 18.271], [-2.112, 0.147, 18.278], [-4.076, 2.19, 18.278], [-6.043, -1.214, 18.271], [-7.733, -2.555, 18.588], [-1.837, 2.212, 18.594], [-3.8, -1.194, 18.591], [-5.763, 0.849, 18.588], [-6.361, 2.178, 20.171], [-0.472, 1.496, 20.181], [-2.438, 3.541, 20.186], [-4.392, 0.134, 20.184], [-6.082, -1.206, 20.485], [-0.188, 3.564, 20.482], [-2.158, 0.156, 20.508], [-4.116, 2.197, 20.505]]}, "structure_relaxed_in_r2scan": {"lattice_angstrom": [[0.0, 5.448, 0.0], [-7.864, -2.724, 0.0], [-2.324, -2.454, 36.835]], "species": ["C", "C", "C", "C", "W", "W", "W", "W", "N", "C", "C", "C", "W", "W", "W", "W", "N", "N", "N", "N", "N", "Ga", "Ga", "Ga", "Ga", "Ga", "N", "N", "N", "N", "N", "Al", "Al", "Al", "Al", "Al", "N", "N", "N", "N", "N", "Ga", "Ga", "Ga", "Ga", "Ga", "N", "N", "N", "N", "N", "Al", "Al", "Al", "Al", "Al", "N", "N", "N", "N", "N", "Ga", "Ga", "Ga", "Ga", "Ga", "N", "N", "N", "N", "N", "Al", "Al", "Al", "Al", "Al", "N", "N", "N", "N", "N", "Ga", "Ga", "Ga", "Ga", "Ga", "Al", "N", "N", "N", "N", "N", "Al", "Al", "Al", "Al", "N", "N", "N", "Ga", "N", "Ga", "Ga", "Ga", "Ga", "N", "C", "C", "C", "N", "W", "W", "W", "W", "C", "C", "C", "C", "W", "W", "W", "W", "C", "C", "C", "C", "W", "W", "W", "W", "C", "C", "C", "C", "W", "W", "W", "W", "C", "C", "C", "C", "W", "W", "W", "W"], "cartesian_positions_angstrom": [[-4.488, 2.509, -14.783], [-6.443, -0.895, -14.745], [-2.506, 0.467, -14.749], [-0.552, 3.86, -14.692], [-4.188, -0.87, -14.459], [-6.162, 1.171, -14.435], [-0.263, 0.482, -14.426], [-2.219, 2.516, -14.405], [-6.807, 2.487, -12.956], [-4.806, 0.465, -12.917], [-0.88, 1.792, -12.88], [-2.861, 3.828, -12.877], [-4.537, 2.583, -12.568], [-6.423, -0.892, -12.55], [-2.619, 0.415, -12.495], [-0.645, 3.891, -12.405], [-6.38, -0.088, -10.636], [-0.073, 5.329, -10.501], [-4.741, 2.705, -10.512], [-3.112, 0.089, -10.482], [-1.52, 2.864, -10.495], [-4.706, -0.871, -9.928], [-6.342, 1.766, -9.894], [-3.096, 1.914, -9.87], [-0.088, 1.733, -9.888], [-1.617, 4.576, -9.698], [-4.728, -0.894, -7.946], [-6.296, 1.798, -7.921], [-3.14, 1.84, -7.9], [-0.011, 1.8, -7.909], [-1.597, 4.552, -7.784], [-4.727, 2.732, -7.347], [-6.302, -0.009, -7.334], [-7.859, 2.72, -7.301], [-1.573, 2.72, -7.289], [-3.173, 0.023, -7.298], [-6.297, -0.001, -5.439], [-3.165, 0.009, -5.414], [-4.725, 2.731, -5.447], [0.005, 0.001, -5.415], [-1.574, 2.719, -5.407], [-7.863, -0.909, -4.751], [-4.73, -0.908, -4.756], [-6.289, 1.814, -4.76], [-1.58, 4.545, -4.761], [-3.156, 1.824, -4.754], [-7.864, -0.908, -2.798], [-4.718, -0.908, -2.798], [-6.291, 1.816, -2.798], [-1.573, 4.54, -2.798], [-3.145, 1.816, -2.798], [-6.291, 0.0, -2.226], [-3.145, 0.0, -2.226], [-4.718, 2.724, -2.226], [0.0, 0.0, -2.226], [-1.573, 2.724, -2.226], [-6.291, 0.0, -0.334], [-3.145, 0.0, -0.334], [-4.718, 2.724, -0.334], [0.0, 0.0, -0.334], [-1.573, 2.724, -0.334], [-7.864, -0.908, 0.334], [-4.718, -0.908, 0.334], [-6.291, 1.816, 0.334], [-1.573, 4.54, 0.334], [-3.145, 1.816, 0.334], [-7.864, -0.908, 2.3], [-4.718, -0.908, 2.3], [-6.291, 1.816, 2.3], [-1.573, 4.54, 2.3], [-3.145, 1.816, 2.3], [-6.291, 0.0, 2.872], [-3.145, 0.0, 2.872], [-4.718, 2.724, 2.872], [0.0, 0.0, 2.872], [-1.573, 2.724, 2.872], [-6.274, 0.006, 4.766], [-3.135, 0.013, 4.766], [-4.7, 2.733, 4.764], [0.002, 0.005, 4.762], [-1.573, 2.733, 4.767], [-7.858, -0.896, 5.412], [-4.695, -0.902, 5.436], [-6.277, 1.832, 5.413], [-1.572, 4.548, 5.436], [-3.137, 1.82, 5.449], [-3.12, 0.016, 8.033], [-6.269, 1.849, 7.364], [-7.847, -0.885, 7.363], [-4.678, -0.895, 7.402], [-3.13, 1.824, 7.428], [-1.567, 4.553, 7.404], [-7.848, -2.701, 7.928], [-6.263, 0.027, 7.905], [-1.547, 2.735, 7.975], [-4.705, 2.74, 7.991], [-6.248, 0.053, 9.754], [-7.856, -2.694, 9.8], [-4.726, 2.76, 9.906], [-1.478, 4.55, 10.592], [-1.534, 2.722, 9.873], [-6.343, 1.807, 10.503], [-7.76, -0.882, 10.489], [-4.765, -0.862, 10.581], [-3.118, 1.91, 10.645], [-3.117, 0.039, 9.982], [-6.968, 1.616, 12.564], [-3.055, 2.856, 12.622], [-4.983, -0.526, 12.596], [-1.113, 0.883, 12.752], [-2.852, -0.506, 12.892], [-0.912, 2.905, 12.872], [-6.84, -1.802, 12.93], [-4.829, 1.558, 12.97], [-1.5, 4.223, 14.464], [-3.46, 0.819, 14.491], [-7.403, -0.535, 14.492], [-5.426, 2.86, 14.494], [-3.182, 2.884, 14.773], [-5.139, -0.52, 14.763], [-7.115, 1.522, 14.763], [-1.216, 0.842, 14.79], [-1.829, 2.166, 16.384], [-3.794, -1.234, 16.383], [-5.763, 0.809, 16.376], [-7.721, -2.607, 16.378], [-1.57, 4.229, 16.692], [-3.535, 0.824, 16.695], [-5.499, 2.87, 16.692], [-7.466, -0.536, 16.69], [-0.213, 3.503, 18.281], [-2.179, 0.095, 18.29], [-4.143, 2.14, 18.288], [-6.11, -1.264, 18.281], [-7.807, -2.601, 18.592], [-1.909, 2.162, 18.597], [-3.873, -1.241, 18.599], [-5.835, 0.802, 18.591], [-6.45, 2.12, 20.179], [-0.553, 1.439, 20.19], [-2.523, 3.482, 20.199], [-4.483, 0.074, 20.199], [-6.178, -1.261, 20.488], [-0.283, 3.506, 20.482], [-2.249, 0.102, 20.507], [-4.215, 2.138, 20.504]]}}, {"contact_face": "(10-11)", "contact_strains_percent": [3.0, -5.9], "area_angstrom2": 42.8, "formula": "C26Al20Ga25N46W28", "electron_barrier_eV": 1.78, "hole_barrier_eV": 2.41, "interface_energy_J_per_m2": 3.32, "rough_electron_barrier_at_the_opposite_face_eV": 1.53, "k_mesh": [6, 4, 1], "largest_force_eV_per_angstrom": 0.014, "relaxation_settled": true, "thickest_mixed_layer_angstrom": 0.0, "contact_atoms": 54, "contact_atoms_over_3.6_angstrom_from_the_semiconductors": 36, "structure_from_the_learned_potential": {"lattice_angstrom": [[0.0, 5.448, 0.0], [-7.864, -2.724, 0.0], [-0.095, -2.57, 36.886]], "species": ["C", "C", "C", "C", "W", "W", "W", "W", "C", "C", "C", "C", "W", "W", "W", "W", "N", "N", "N", "N", "N", "Ga", "Ga", "Ga", "Ga", "Ga", "N", "N", "N", "N", "N", "Al", "Al", "Al", "Al", "Al", "N", "N", "N", "N", "N", "Ga", "Ga", "Ga", "Ga", "Ga", "N", "N", "N", "N", "N", "Al", "Al", "Al", "Al", "Al", "N", "N", "N", "N", "N", "Ga", "Ga", "Ga", "Ga", "Ga", "N", "N", "N", "N", "N", "Al", "Al", "Al", "Al", "Al", "N", "N", "N", "N", "N", "Ga", "Ga", "Ga", "Ga", "Ga", "N", "N", "N", "N", "N", "Al", "Al", "Al", "Al", "Al", "N", "N", "N", "N", "N", "Ga", "Ga", "Ga", "Ga", "Ga", "N", "C", "C", "W", "W", "W", "W", "C", "C", "C", "C", "W", "W", "W", "W", "C", "C", "C", "C", "W", "W", "W", "W", "C", "C", "C", "C", "W", "W", "W", "W", "C", "C", "C", "C", "W", "W", "W", "W"], "cartesian_positions_angstrom": [[-1.678, 2.804, -14.837], [-7.579, -1.965, -14.804], [-3.646, -0.591, -14.794], [-5.612, 1.449, -14.722], [-1.96, 0.744, -14.464], [-7.866, 1.413, -14.458], [-3.927, 2.795, -14.438], [-5.906, -0.627, -14.432], [-7.28, 0.064, -12.946], [-5.277, 3.516, -12.926], [-1.359, 4.834, -12.934], [-3.295, 1.485, -12.913], [-3.569, -0.564, -12.535], [-1.63, 2.776, -12.533], [-7.575, -2.042, -12.53], [-5.574, 1.439, -12.431], [-3.172, -0.118, -10.572], [-1.582, 2.745, -10.534], [-7.824, -2.606, -10.532], [-4.786, 2.558, -10.535], [-6.224, 0.117, -10.514], [-3.194, 1.741, -9.913], [-1.542, 4.594, -9.894], [-4.781, -1.008, -9.891], [-7.808, -0.793, -9.848], [-6.333, 1.841, -9.709], [-3.138, 1.798, -7.942], [-1.559, 4.549, -7.937], [-4.72, -0.935, -7.924], [-7.854, -0.89, -7.907], [-6.308, 1.824, -7.809], [-3.147, -0.011, -7.342], [-1.577, 2.728, -7.341], [-4.702, 2.714, -7.304], [-6.28, -0.011, -7.294], [-0.016, 0.019, -7.288], [-6.287, -0.006, -5.417], [-3.148, -0.002, -5.45], [-4.709, 2.721, -5.424], [-0.011, 0.008, -5.414], [-1.577, 2.728, -5.449], [-7.869, -0.9, -4.751], [-4.713, -0.911, -4.752], [-6.291, 1.818, -4.757], [-1.58, 4.539, -4.756], [-3.14, 1.811, -4.758], [-7.864, -0.908, -2.798], [-4.718, -0.908, -2.798], [-6.291, 1.816, -2.798], [-1.573, 4.54, -2.798], [-3.145, 1.816, -2.798], [-6.291, 0.0, -2.226], [-3.145, 0.0, -2.226], [-4.718, 2.724, -2.226], [0.0, 0.0, -2.226], [-1.573, 2.724, -2.226], [-6.291, 0.0, -0.334], [-3.145, 0.0, -0.334], [-4.718, 2.724, -0.334], [0.0, 0.0, -0.334], [-1.573, 2.724, -0.334], [-7.864, -0.908, 0.334], [-4.718, -0.908, 0.334], [-6.291, 1.816, 0.334], [-1.573, 4.54, 0.334], [-3.145, 1.816, 0.334], [-7.864, -0.908, 2.3], [-4.718, -0.908, 2.3], [-6.291, 1.816, 2.3], [-1.573, 4.54, 2.3], [-3.145, 1.816, 2.3], [-6.291, 0.0, 2.872], [-3.145, 0.0, 2.872], [-4.718, 2.724, 2.872], [0.0, 0.0, 2.872], [-1.573, 2.724, 2.872], [-6.296, 0.002, 4.775], [-3.14, 0.001, 4.772], [-4.718, 2.722, 4.767], [-0.005, 0.003, 4.773], [-1.573, 2.726, 4.773], [-7.87, -0.908, 5.43], [-4.716, -0.908, 5.414], [-6.294, 1.824, 5.419], [-1.57, 4.538, 5.433], [-3.145, 1.818, 5.424], [-4.713, -0.906, 7.375], [-6.296, 1.83, 7.391], [-3.143, 1.818, 7.396], [-1.563, 4.53, 7.42], [-0.01, 1.814, 7.418], [-6.28, 0.01, 7.914], [-4.716, 2.732, 7.947], [-3.145, -0.001, 7.95], [-7.862, 2.724, 7.972], [-1.586, 2.717, 7.979], [-6.283, 0.019, 9.793], [-4.72, 2.728, 9.837], [-3.144, 0.003, 9.833], [-0.018, 0.025, 9.923], [-1.594, 2.718, 9.938], [-7.813, -0.845, 10.445], [-4.74, -0.902, 10.561], [-6.271, 1.826, 10.569], [-1.611, 4.561, 10.562], [-3.218, 1.778, 10.576], [-7.398, -0.618, 12.597], [-3.454, 0.982, 12.644], [-1.468, 4.288, 12.636], [-7.586, -2.649, 12.905], [-1.654, 2.206, 12.934], [-3.581, -1.156, 12.949], [-5.57, 0.876, 12.948], [-5.015, -0.546, 14.46], [-1.086, 0.873, 14.499], [-6.983, 1.543, 14.496], [-3.053, 2.922, 14.511], [-7.256, -0.549, 14.754], [-3.344, 0.862, 14.799], [-1.36, 4.258, 14.799], [-5.298, 2.868, 14.816], [-2.737, -0.486, 16.394], [-0.76, 2.916, 16.378], [-6.676, -1.848, 16.384], [-4.708, 1.553, 16.404], [-3.01, 2.903, 16.709], [-1.046, 0.858, 16.703], [-6.944, 1.532, 16.696], [-4.982, -0.511, 16.697], [-4.388, 3.613, 18.3], [-2.416, 1.569, 18.292], [-0.449, 4.971, 18.29], [-6.349, 0.205, 18.297], [-4.661, 1.547, 18.612], [-2.696, -0.494, 18.608], [-0.724, 2.909, 18.606], [-6.624, -1.858, 18.609], [-6.024, 2.261, 20.203], [-4.068, 0.22, 20.205], [-2.098, 3.624, 20.195], [-0.123, 1.579, 20.195], [-6.302, 0.196, 20.526], [-4.344, 3.606, 20.524], [-2.377, 1.56, 20.503], [-0.406, 4.96, 20.501]]}, "structure_relaxed_in_r2scan": {"lattice_angstrom": [[0.0, 5.448, 0.0], [-7.864, -2.724, 0.0], [0.033, -2.532, 36.905]], "species": ["C", "C", "C", "C", "W", "W", "W", "W", "C", "C", "C", "C", "W", "W", "W", "W", "N", "N", "N", "N", "N", "Ga", "Ga", "Ga", "Ga", "Ga", "N", "N", "N", "N", "N", "Al", "Al", "Al", "Al", "Al", "N", "N", "N", "N", "N", "Ga", "Ga", "Ga", "Ga", "Ga", "N", "N", "N", "N", "N", "Al", "Al", "Al", "Al", "Al", "N", "N", "N", "N", "N", "Ga", "Ga", "Ga", "Ga", "Ga", "N", "N", "N", "N", "N", "Al", "Al", "Al", "Al", "Al", "N", "N", "N", "N", "N", "Ga", "Ga", "Ga", "Ga", "Ga", "N", "N", "N", "N", "N", "Al", "Al", "Al", "Al", "Al", "N", "N", "N", "N", "N", "Ga", "Ga", "Ga", "Ga", "Ga", "N", "C", "C", "W", "W", "W", "W", "C", "C", "C", "C", "W", "W", "W", "W", "C", "C", "C", "C", "W", "W", "W", "W", "C", "C", "C", "C", "W", "W", "W", "W", "C", "C", "C", "C", "W", "W", "W", "W"], "cartesian_positions_angstrom": [[-1.71, 2.82, -14.825], [-7.608, -1.945, -14.793], [-3.68, -0.575, -14.794], [-5.643, 1.467, -14.729], [-2.003, 0.759, -14.494], [-7.906, 1.428, -14.48], [-3.97, 2.816, -14.46], [-5.944, -0.606, -14.464], [-7.32, 0.079, -12.976], [-5.311, 3.544, -12.958], [-1.398, 4.864, -12.965], [-3.318, 1.509, -12.937], [-3.58, -0.531, -12.544], [-1.645, 2.792, -12.566], [-7.577, -2.02, -12.561], [-5.591, 1.463, -12.482], [-3.187, -0.109, -10.547], [-1.585, 2.742, -10.534], [-7.825, -2.612, -10.533], [-4.772, 2.592, -10.51], [-6.226, 0.111, -10.49], [-3.188, 1.749, -9.917], [-1.544, 4.593, -9.905], [-4.783, -0.998, -9.876], [-7.81, -0.795, -9.857], [-6.323, 1.848, -9.722], [-3.136, 1.8, -7.923], [-1.559, 4.548, -7.927], [-4.719, -0.931, -7.894], [-7.856, -0.891, -7.897], [-6.306, 1.826, -7.802], [-3.144, -0.01, -7.341], [-1.576, 2.729, -7.34], [-4.701, 2.714, -7.306], [-6.282, -0.008, -7.298], [-0.015, 0.018, -7.294], [-6.287, -0.005, -5.411], [-3.144, -0.003, -5.439], [-4.709, 2.719, -5.416], [-0.009, 0.008, -5.41], [-1.574, 2.728, -5.439], [-7.868, -0.901, -4.755], [-4.712, -0.911, -4.757], [-6.29, 1.818, -4.761], [-1.578, 4.539, -4.759], [-3.139, 1.81, -4.761], [-7.864, -0.908, -2.798], [-4.718, -0.908, -2.798], [-6.291, 1.816, -2.798], [-1.573, 4.54, -2.798], [-3.145, 1.816, -2.798], [-6.291, 0.0, -2.226], [-3.145, 0.0, -2.226], [-4.718, 2.724, -2.226], [0.0, 0.0, -2.226], [-1.573, 2.724, -2.226], [-6.291, 0.0, -0.334], [-3.145, 0.0, -0.334], [-4.718, 2.724, -0.334], [0.0, 0.0, -0.334], [-1.573, 2.724, -0.334], [-7.864, -0.908, 0.334], [-4.718, -0.908, 0.334], [-6.291, 1.816, 0.334], [-1.573, 4.54, 0.334], [-3.145, 1.816, 0.334], [-7.864, -0.908, 2.3], [-4.718, -0.908, 2.3], [-6.291, 1.816, 2.3], [-1.573, 4.54, 2.3], [-3.145, 1.816, 2.3], [-6.291, 0.0, 2.872], [-3.145, 0.0, 2.872], [-4.718, 2.724, 2.872], [0.0, 0.0, 2.872], [-1.573, 2.724, 2.872], [-6.299, -0.002, 4.767], [-3.138, -0.004, 4.766], [-4.719, 2.718, 4.76], [-0.006, 0.0, 4.766], [-1.572, 2.723, 4.764], [-7.872, -0.913, 5.438], [-4.718, -0.911, 5.413], [-6.298, 1.819, 5.425], [-1.569, 4.531, 5.442], [-3.143, 1.815, 5.426], [-4.718, -0.91, 7.359], [-6.303, 1.824, 7.382], [-3.145, 1.812, 7.383], [-1.566, 4.519, 7.415], [-0.014, 1.808, 7.41], [-6.283, 0.003, 7.929], [-4.72, 2.725, 7.949], [-3.15, -0.008, 7.95], [-7.868, 2.719, 7.996], [-1.59, 2.704, 8.006], [-6.278, 0.012, 9.794], [-4.726, 2.721, 9.817], [-3.148, -0.003, 9.813], [-0.026, 0.024, 9.931], [-1.597, 2.701, 9.955], [-7.802, -0.843, 10.494], [-4.737, -0.914, 10.57], [-6.276, 1.822, 10.577], [-1.632, 4.552, 10.577], [-3.247, 1.754, 10.589], [-7.457, -0.657, 12.58], [-3.526, 1.012, 12.643], [-1.537, 4.3, 12.635], [-7.628, -2.674, 12.916], [-1.69, 2.208, 12.967], [-3.645, -1.172, 12.962], [-5.59, 0.92, 12.974], [-5.044, -0.511, 14.468], [-1.098, 0.899, 14.51], [-7.001, 1.567, 14.51], [-3.052, 2.938, 14.514], [-7.267, -0.53, 14.77], [-3.347, 0.877, 14.798], [-1.372, 4.275, 14.81], [-5.305, 2.892, 14.847], [-2.723, -0.459, 16.4], [-0.755, 2.941, 16.391], [-6.657, -1.822, 16.401], [-4.684, 1.586, 16.41], [-2.984, 2.927, 16.721], [-1.025, 0.879, 16.719], [-6.932, 1.552, 16.712], [-4.965, -0.484, 16.715], [-4.346, 3.652, 18.309], [-2.376, 1.606, 18.304], [-0.409, 5.01, 18.302], [-6.308, 0.245, 18.309], [-4.615, 1.582, 18.626], [-2.653, -0.46, 18.618], [-0.683, 2.942, 18.618], [-6.582, -1.824, 18.619], [-5.964, 2.31, 20.218], [-4.0, 0.269, 20.218], [-2.033, 3.671, 20.203], [-0.063, 1.627, 20.209], [-6.236, 0.239, 20.532], [-4.273, 3.651, 20.53], [-2.309, 1.605, 20.514], [-0.343, 5.007, 20.51]]}}, {"contact_face": "(0001)", "contact_strains_percent": [-4.8, -4.8], "area_angstrom2": 60.0, "formula": "C36Al28Ga26N62W45", "electron_barrier_eV": 2.33, "hole_barrier_eV": 1.85, "interface_energy_J_per_m2": 2.63, "rough_electron_barrier_at_the_opposite_face_eV": 2.87, "k_mesh": [4, 4, 1], "largest_force_eV_per_angstrom": 0.055, "relaxation_settled": true, "thickest_mixed_layer_angstrom": 0.0, "contact_atoms": 81, "contact_atoms_over_3.6_angstrom_from_the_semiconductors": 46, "structure_from_the_learned_potential": {"lattice_angstrom": [[-1.573, 8.172, 0.0], [-6.291, -5.448, 0.0], [-2.08, -4.282, 35.037]], "species": ["W", "W", "W", "W", "W", "W", "W", "W", "W", "C", "C", "C", "C", "C", "C", "C", "C", "C", "W", "W", "W", "W", "W", "W", "W", "W", "W", "N", "N", "N", "N", "N", "N", "Ga", "Ga", "Ga", "Ga", "Ga", "N", "N", "N", "N", "N", "N", "N", "Al", "Al", "Al", "Al", "Al", "Al", "Al", "N", "N", "N", "N", "N", "N", "N", "Ga", "Ga", "Ga", "Ga", "Ga", "Ga", "Ga", "N", "N", "N", "N", "N", "N", "N", "Al", "Al", "Al", "Al", "Al", "Al", "Al", "N", "N", "N", "N", "N", "N", "N", "Ga", "Ga", "Ga", "Ga", "Ga", "Ga", "Ga", "N", "N", "N", "N", "N", "N", "N", "Al", "Al", "Al", "Al", "Al", "Al", "Al", "N", "N", "N", "N", "N", "N", "N", "Ga", "Ga", "Ga", "Ga", "Ga", "Ga", "Ga", "N", "N", "N", "N", "N", "N", "N", "Al", "Al", "Al", "Al", "Al", "Al", "Al", "N", "N", "N", "N", "N", "N", "N", "W", "W", "W", "W", "W", "W", "W", "W", "W", "C", "C", "C", "C", "C", "C", "C", "C", "C", "W", "W", "W", "W", "W", "W", "W", "W", "W", "C", "C", "C", "C", "C", "C", "C", "C", "C", "W", "W", "W", "W", "W", "W", "W", "W", "W", "C", "C", "C", "C", "C", "C", "C", "C", "C"], "cartesian_positions_angstrom": [[-4.737, -2.676, -15.216], [-1.066, 3.677, -15.202], [-0.546, 0.948, -15.198], [-3.685, 4.576, -15.199], [-5.785, 2.763, -15.199], [-2.641, -0.869, -15.189], [-5.262, 0.047, -15.185], [-3.164, 1.852, -15.188], [-1.59, 6.397, -15.17], [-4.202, 3.036, -13.772], [-5.251, -4.173, -13.755], [-3.179, -2.392, -13.741], [-2.113, 4.868, -13.741], [-1.612, 2.166, -13.748], [-5.775, -1.461, -13.739], [-6.301, 1.266, -13.732], [-1.076, -0.572, -13.72], [-3.693, 0.358, -13.714], [-0.514, 0.93, -12.349], [-3.676, 4.584, -12.344], [-4.746, -2.664, -12.303], [-1.046, 3.685, -12.311], [-5.815, 2.778, -12.304], [-5.274, 0.064, -12.272], [-2.612, -0.93, -12.268], [-3.148, 1.851, -12.164], [-1.638, 6.423, -12.116], [-1.438, 2.174, -10.978], [-3.64, 0.216, -10.975], [-4.29, 3.151, -10.946], [-7.378, 2.732, -10.783], [-3.341, 5.938, -10.765], [-4.728, -2.736, -10.261], [-1.684, 4.777, -9.914], [-6.209, 1.518, -9.853], [-4.715, -0.877, -9.753], [-4.629, 4.678, -9.732], [-6.301, -3.779, -9.728], [-1.59, 4.56, -7.998], [-6.277, 1.796, -7.956], [-4.723, -0.896, -7.87], [-4.695, 4.535, -7.858], [-6.308, -3.654, -7.863], [-3.155, 1.813, -7.815], [-1.574, -0.914, -7.787], [-3.073, 0.046, -7.337], [-1.646, 2.693, -7.351], [-4.658, 2.682, -7.327], [-1.628, 8.124, -7.313], [-4.719, -2.734, -7.303], [-3.15, 5.518, -7.289], [-6.292, -0.003, -7.3], [-4.718, -2.719, -5.43], [-6.304, 0.0, -5.436], [-3.158, -0.005, -5.403], [-4.743, 2.728, -5.426], [0.02, 0.002, -5.417], [-1.556, 2.743, -5.441], [-3.137, 5.423, -5.404], [-6.293, -3.63, -4.762], [-1.574, 4.531, -4.743], [-4.711, -0.902, -4.757], [-6.292, 1.822, -4.748], [-1.577, -0.907, -4.783], [-3.147, 1.818, -4.794], [-4.72, 4.532, -4.756], [-6.291, -3.632, -2.798], [-1.573, 4.54, -2.798], [-4.718, -0.908, -2.798], [-6.291, 1.816, -2.798], [-1.573, -0.908, -2.798], [-3.145, 1.816, -2.798], [-4.718, 4.54, -2.798], [-4.718, -2.724, -2.226], [-6.291, 0.0, -2.226], [-3.145, 0.0, -2.226], [-4.718, 2.724, -2.226], [0.0, 0.0, -2.226], [-1.573, 2.724, -2.226], [-3.145, 5.448, -2.226], [-4.718, -2.724, -0.334], [-6.291, 0.0, -0.334], [-3.145, 0.0, -0.334], [-4.718, 2.724, -0.334], [0.0, 0.0, -0.334], [-1.573, 2.724, -0.334], [-3.145, 5.448, -0.334], [-6.291, -3.632, 0.334], [-1.573, 4.54, 0.334], [-4.718, -0.908, 0.334], [-6.291, 1.816, 0.334], [-1.573, -0.908, 0.334], [-3.145, 1.816, 0.334], [-4.718, 4.54, 0.334], [-6.291, -3.632, 2.3], [-1.573, 4.54, 2.3], [-4.718, -0.908, 2.3], [-6.291, 1.816, 2.3], [-1.573, -0.908, 2.3], [-3.145, 1.816, 2.3], [-4.718, 4.54, 2.3], [-4.718, -2.724, 2.872], [-6.291, 0.0, 2.872], [-3.145, 0.0, 2.872], [-4.718, 2.724, 2.872], [0.0, 0.0, 2.872], [-1.573, 2.724, 2.872], [-3.145, 5.448, 2.872], [-4.72, -2.726, 4.757], [-6.294, 0.003, 4.757], [-3.144, 0.002, 4.757], [-4.734, 2.721, 4.768], [-0.002, 0.001, 4.814], [-1.563, 2.715, 4.768], [-3.143, 5.464, 4.768], [-6.274, -3.616, 5.462], [-1.572, 4.537, 5.41], [-4.719, -0.906, 5.397], [-6.288, 1.795, 5.462], [-1.595, -0.898, 5.462], [-3.152, 1.818, 5.41], [-4.716, 4.545, 5.41], [-4.719, -0.907, 7.326], [-3.168, 1.828, 7.35], [-1.573, 4.516, 7.35], [-4.697, 4.554, 7.35], [-6.289, 1.752, 7.469], [-6.236, -3.597, 7.47], [-1.63, -0.876, 7.47], [-0.0, 0.002, 7.936], [-3.119, 5.436, 7.956], [-1.599, 2.71, 7.958], [-4.72, 2.756, 7.958], [-4.608, -2.646, 8.005], [-6.281, -0.134, 8.008], [-3.268, 0.059, 8.008], [-6.283, -1.141, 9.765], [-3.74, -2.145, 9.766], [-4.143, 0.56, 9.766], [-0.003, 0.0, 9.778], [-2.001, 2.398, 9.788], [-4.791, 3.256, 9.79], [-2.654, 5.242, 9.79], [-3.647, 2.104, 11.066], [-1.576, 3.964, 11.066], [-4.223, 4.827, 11.067], [-1.028, 1.204, 11.087], [-2.106, 6.684, 11.089], [-6.313, 3.007, 11.092], [-3.161, -0.628, 11.096], [-5.258, -2.399, 11.098], [-5.744, 0.302, 11.098], [-1.585, -0.306, 12.53], [-5.766, -3.926, 12.532], [-6.812, 1.505, 12.533], [-4.186, 0.595, 12.535], [-6.291, -1.195, 12.535], [-3.687, -2.125, 12.535], [-2.108, 2.446, 12.569], [-4.696, 3.324, 12.57], [-2.641, 5.125, 12.57], [-1.05, 1.21, 13.995], [-2.1, 6.657, 13.994], [-6.293, 3.024, 13.996], [-3.147, -0.609, 13.996], [-5.247, -2.423, 13.998], [-3.668, 2.118, 14.0], [-5.767, 0.303, 13.998], [-4.198, 4.837, 14.0], [-1.578, 3.936, 14.0], [-2.624, 5.145, 15.46], [-6.818, 1.512, 15.455], [-4.722, 3.325, 15.462], [-2.098, 2.419, 15.461], [-6.292, -1.212, 15.459], [-4.195, 0.602, 15.459], [-1.574, -0.304, 15.454], [-5.769, -3.937, 15.456], [-3.674, -2.12, 15.459], [-1.575, 3.932, 16.919], [-5.768, 0.3, 16.917], [-3.671, 2.116, 16.925], [-1.05, 1.209, 16.92], [-5.244, -2.425, 16.924], [-3.147, -0.607, 16.919], [-2.099, 6.657, 16.916], [-6.292, 3.024, 16.922], [-4.197, 4.84, 16.917], [-2.626, 5.143, 18.376], [-6.815, 1.51, 18.377], [-4.721, 3.325, 18.388], [-2.102, 2.418, 18.385], [-6.294, -1.212, 18.376], [-4.195, 0.603, 18.383], [-1.577, -0.301, 18.375], [-5.769, -3.942, 18.383], [-3.668, -2.12, 18.377]]}, "structure_relaxed_in_r2scan": {"lattice_angstrom": [[-1.573, 8.172, 0.0], [-6.291, -5.448, 0.0], [-2.005, -4.346, 34.916]], "species": ["W", "W", "W", "W", "W", "W", "W", "W", "W", "C", "C", "C", "C", "C", "C", "C", "C", "C", "W", "W", "W", "W", "W", "W", "W", "W", "W", "N", "N", "N", "N", "N", "N", "Ga", "Ga", "Ga", "Ga", "Ga", "N", "N", "N", "N", "N", "N", "N", "Al", "Al", "Al", "Al", "Al", "Al", "Al", "N", "N", "N", "N", "N", "N", "N", "Ga", "Ga", "Ga", "Ga", "Ga", "Ga", "Ga", "N", "N", "N", "N", "N", "N", "N", "Al", "Al", "Al", "Al", "Al", "Al", "Al", "N", "N", "N", "N", "N", "N", "N", "Ga", "Ga", "Ga", "Ga", "Ga", "Ga", "Ga", "N", "N", "N", "N", "N", "N", "N", "Al", "Al", "Al", "Al", "Al", "Al", "Al", "N", "N", "N", "N", "N", "N", "N", "Ga", "Ga", "Ga", "Ga", "Ga", "Ga", "Ga", "N", "N", "N", "N", "N", "N", "N", "Al", "Al", "Al", "Al", "Al", "Al", "Al", "N", "N", "N", "N", "N", "N", "N", "W", "W", "W", "W", "W", "W", "W", "W", "W", "C", "C", "C", "C", "C", "C", "C", "C", "C", "W", "W", "W", "W", "W", "W", "W", "W", "W", "C", "C", "C", "C", "C", "C", "C", "C", "C", "W", "W", "W", "W", "W", "W", "W", "W", "W", "C", "C", "C", "C", "C", "C", "C", "C", "C"], "cartesian_positions_angstrom": [[-4.821, -2.667, -15.19], [-1.148, 3.689, -15.174], [-0.627, 0.96, -15.184], [-3.769, 4.592, -15.179], [-5.87, 2.772, -15.176], [-2.728, -0.862, -15.174], [-5.346, 0.056, -15.16], [-3.247, 1.864, -15.167], [-1.674, 6.407, -15.175], [-4.293, 3.056, -13.745], [-5.329, -4.171, -13.739], [-3.268, -2.376, -13.721], [-2.187, 4.891, -13.707], [-1.683, 2.173, -13.715], [-5.855, -1.456, -13.732], [-6.404, 1.267, -13.69], [-1.161, -0.56, -13.725], [-3.784, 0.358, -13.689], [-0.595, 0.934, -12.373], [-3.744, 4.597, -12.353], [-4.834, -2.662, -12.294], [-1.112, 3.687, -12.314], [-5.876, 2.782, -12.318], [-5.36, 0.064, -12.271], [-2.707, -0.891, -12.302], [-3.23, 1.865, -12.176], [-1.756, 6.445, -12.17], [-1.515, 2.151, -10.988], [-3.707, 0.242, -10.988], [-4.33, 3.155, -10.967], [-7.44, 2.741, -10.765], [-3.475, 5.952, -10.801], [-4.748, -2.753, -10.261], [-1.624, 4.77, -9.932], [-6.263, 1.512, -9.852], [-4.677, -0.874, -9.74], [-4.644, 4.665, -9.715], [-6.352, -3.785, -9.726], [-1.577, 4.558, -8.009], [-6.282, 1.811, -7.951], [-4.714, -0.894, -7.865], [-4.694, 4.533, -7.848], [-6.315, -3.651, -7.859], [-3.153, 1.813, -7.816], [-1.574, -0.914, -7.796], [-3.069, 0.048, -7.33], [-1.648, 2.698, -7.348], [-4.659, 2.68, -7.324], [-1.629, 8.125, -7.31], [-4.722, -2.733, -7.298], [-3.14, 5.517, -7.296], [-6.29, 0.007, -7.306], [-4.718, -2.719, -5.426], [-6.302, 0.002, -5.436], [-3.154, -0.004, -5.399], [-4.74, 2.727, -5.421], [0.017, 0.003, -5.413], [-1.557, 2.742, -5.437], [-3.136, 5.424, -5.407], [-6.293, -3.63, -4.762], [-1.572, 4.532, -4.746], [-4.713, -0.9, -4.758], [-6.291, 1.821, -4.75], [-1.575, -0.91, -4.779], [-3.146, 1.819, -4.788], [-4.718, 4.533, -4.758], [-6.291, -3.632, -2.798], [-1.573, 4.54, -2.798], [-4.718, -0.908, -2.798], [-6.291, 1.816, -2.798], [-1.573, -0.908, -2.798], [-3.145, 1.816, -2.798], [-4.718, 4.54, -2.798], [-4.718, -2.724, -2.226], [-6.291, 0.0, -2.226], [-3.145, 0.0, -2.226], [-4.718, 2.724, -2.226], [0.0, 0.0, -2.226], [-1.573, 2.724, -2.226], [-3.145, 5.448, -2.226], [-4.718, -2.724, -0.334], [-6.291, 0.0, -0.334], [-3.145, 0.0, -0.334], [-4.718, 2.724, -0.334], [0.0, 0.0, -0.334], [-1.573, 2.724, -0.334], [-3.145, 5.448, -0.334], [-6.291, -3.632, 0.334], [-1.573, 4.54, 0.334], [-4.718, -0.908, 0.334], [-6.291, 1.816, 0.334], [-1.573, -0.908, 0.334], [-3.145, 1.816, 0.334], [-4.718, 4.54, 0.334], [-6.291, -3.632, 2.3], [-1.573, 4.54, 2.3], [-4.718, -0.908, 2.3], [-6.291, 1.816, 2.3], [-1.573, -0.908, 2.3], [-3.145, 1.816, 2.3], [-4.718, 4.54, 2.3], [-4.718, -2.724, 2.872], [-6.291, 0.0, 2.872], [-3.145, 0.0, 2.872], [-4.718, 2.724, 2.872], [0.0, 0.0, 2.872], [-1.573, 2.724, 2.872], [-3.145, 5.448, 2.872], [-4.716, -2.727, 4.755], [-6.294, 0.0, 4.757], [-3.139, 0.001, 4.758], [-4.736, 2.718, 4.766], [-0.002, 0.002, 4.815], [-1.564, 2.714, 4.763], [-3.14, 5.467, 4.768], [-6.274, -3.612, 5.455], [-1.573, 4.532, 5.41], [-4.717, -0.906, 5.39], [-6.29, 1.791, 5.464], [-1.593, -0.898, 5.472], [-3.152, 1.818, 5.407], [-4.709, 4.542, 5.404], [-4.715, -0.903, 7.317], [-3.178, 1.834, 7.341], [-1.582, 4.502, 7.346], [-4.682, 4.548, 7.341], [-6.294, 1.742, 7.475], [-6.23, -3.58, 7.457], [-1.621, -0.869, 7.499], [0.013, 0.022, 7.927], [-3.109, 5.432, 7.97], [-1.606, 2.697, 7.971], [-4.726, 2.754, 7.959], [-4.584, -2.644, 7.969], [-6.291, -0.158, 8.0], [-3.276, 0.073, 8.002], [-6.311, -1.173, 9.75], [-3.759, -2.22, 9.751], [-4.125, 0.509, 9.769], [0.112, 0.282, 9.769], [-2.03, 2.342, 9.794], [-4.777, 3.19, 9.797], [-2.655, 5.204, 9.799], [-3.656, 2.048, 11.071], [-1.579, 3.909, 11.053], [-4.236, 4.776, 11.052], [-1.087, 1.136, 11.105], [-2.118, 6.622, 11.128], [-6.287, 2.908, 11.102], [-3.164, -0.688, 11.082], [-5.272, -2.45, 11.061], [-5.756, 0.252, 11.081], [-1.595, -0.361, 12.532], [-5.782, -4.003, 12.502], [-6.82, 1.448, 12.534], [-4.194, 0.536, 12.516], [-6.296, -1.255, 12.506], [-3.702, -2.18, 12.507], [-2.106, 2.388, 12.543], [-4.714, 3.272, 12.541], [-2.64, 5.101, 12.509], [-1.059, 1.155, 13.963], [-2.107, 6.608, 13.97], [-6.302, 2.969, 13.964], [-3.159, -0.668, 13.955], [-5.261, -2.485, 13.946], [-3.677, 2.062, 13.966], [-5.774, 0.245, 13.955], [-4.206, 4.787, 13.958], [-1.587, 3.888, 13.958], [-2.633, 5.092, 15.412], [-6.823, 1.46, 15.411], [-4.725, 3.275, 15.411], [-2.109, 2.372, 15.409], [-6.299, -1.268, 15.405], [-4.204, 0.548, 15.414], [-1.584, -0.355, 15.41], [-5.776, -3.988, 15.407], [-3.685, -2.176, 15.406], [-1.583, 3.88, 16.849], [-5.776, 0.245, 16.848], [-3.68, 2.063, 16.85], [-1.061, 1.158, 16.853], [-5.254, -2.478, 16.85], [-3.157, -0.662, 16.849], [-2.108, 6.605, 16.851], [-6.301, 2.971, 16.852], [-4.207, 4.787, 16.849], [-2.631, 5.09, 18.298], [-6.824, 1.459, 18.298], [-4.729, 3.273, 18.308], [-2.108, 2.365, 18.305], [-6.298, -1.271, 18.307], [-4.201, 0.553, 18.301], [-1.584, -0.352, 18.297], [-5.779, -3.989, 18.305], [-3.683, -2.171, 18.302]]}}], "notes_on_the_results": {"notes": ["in cell 3 the two interfaces together hold much more N than the semiconductor's formula gives, as the search could add and remove atoms; a real contact with less N to draw on could have another barrier", "the search could add or remove atoms at the chemical potentials given, as if from a reservoir, and the interface energy includes what that gained; had the two crystals been their only source, with pure elements left over or the alloy's proportions shifted, the same cells would give 3.52 J/m², or less if those elements reacted in turn"]}, "run_times": ["structure search with the learned potential PET-MAD, 8 runs (85 to 213 atoms): 433 to 1,358 s each on 16 vCPUs (AMD EPYC).", "r²SCAN relaxation in our DFT code, 3 runs (145 to 197 atoms): 306 to 642 s each on 16 vCPUs (AMD EPYC, Intel Xeon).", "r²SCAN single point in our DFT code (146 atoms): 473 s on 16 vCPUs (AMD EPYC).", "r²SCAN single point in our DFT code, 2 runs (145 to 197 atoms): 175 to 230 s each on 16 vCPUs (AMD EPYC, Intel Xeon)."]}